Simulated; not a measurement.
{"formula": "ScV5Si5", "space_group": "C2/m", "property": "magnetic moments under pressure", "method": {"name": "r²SCAN, from cells of slightly less and more volume with the shape and atoms relaxed, at 0 K", "program": "dft", "known_error": "In our tests of r²SCAN on three strongly magnetic metals, the net moment's fall with pressure was within 12% of the measured one in two of them, but three times too small in YFe₂, and in 29 crystals whose d ln m/d ln V was 1 or more, another meta-GGA found no magnetic order in half, and typically differed by a factor of two in the rest."}, "notes": ["The remaining notes are on the crystal's structure and ground state.", "r²SCAN can give a metal moments that are too large, or that the real one lacks, and can choose the wrong order."], "structure": {"cell": {"a": 17.798, "b": 4.902, "c": 7.598, "beta": 115.29}, "sites": [["Sc", "4i", 0.1425, 0, 0.256], ["V", "4i", 0.0641, 0, 0.8094], ["V", "4i", 0.3577, 0, 0.9796], ["V", "4i", 0.4377, 0, 0.6816], ["V", "8j", 0.1888, 0.2513, 0.6887], ["Si", "4g", 0, 0.2544, 0], ["Si", "4i", 0.0631, 0, 0.4807], ["Si", "4i", 0.2155, 0, 0.0069], ["Si", "4i", 0.2886, 0, 0.5897], ["Si", "4i", 0.4358, 0, 0.3489]], "relaxed_in": "r²SCAN", "starting_structure": "a calculated one from the Materials Project"}, "values": {"log_moment_slope_with_log_volume": 14.5, "hydrostatic_bulk_modulus_GPa": 150}, "ground_state": {"method": "r²SCAN", "program": "dft", "energy_above_hull_meV_per_atom": 20, "magnetic_order": "antiferromagnetic"}, "notes_on_the_results": {"notes": ["With 2% less and more volume (steps of 0.02 in ln V), and the shape and atoms relaxed, in the same magnetic order, the pressure changes by +3.09 and −2.93 GPa, which is a bulk modulus of 150 GPa. Each 1% of volume changes a by 0.30%, b by 0.35% and c by 0.36%, and the angles too.", "The integral of the spin density's size, which is 0.24 μB per atom, changes by −35.09% when squeezed and by +22.80% when stretched, so d ln m/d ln V is 14.47."]}, "run_times": {"this_property": ["r²SCAN relaxation in a fixed cell, 8 runs (44 atoms, 180 k-points, spin-polarised): from 1.7 min (4 steps) to 5.4 min (5 steps) on 16 vCPUs, summing to 35 min."]}}